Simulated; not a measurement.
{"formula": "AgInTeS", "space_group": "Cc", "property": "point defect", "of": {"defect": "In vacancy"}, "method": {"name": "r²SCAN+rVV10 supercell at one k-point, searched from several starting structures in PBEsol, corrected for its size, and set against HSE06's band edges", "program": "VASP 6.6.1, with our DFT code for the band edges and the permittivity, and pydefect 0.10.1 for the correction"}, "notes": ["Charges from +1 to −3 were calculated, in a supercell of 48 atoms whose images lie 11.4 Å apart. There, at one mean-value k-point, away from Γ, VASP relaxed 35 defect structures with PBEsol, and then, with r²SCAN+rVV10, the best at each charge that the defect held. A relaxation stops, often at its first step in the second functional, once it is predicted to gain under 4 meV more in the first or 8 meV in the second, and that gain is counted. One that runs out of steps may have up to 50 meV left. The size correction (after Kumagai and Oba) uses a static permittivity of 10.8 to 12.1 by axis.", "The remaining notes are on the crystal's structure and ground state.", "r²SCAN+rVV10 puts Cu's and Ag's filled d levels too high, so such a compound's gap is typically 0.6 to 1.1 eV too narrow, and can close."], "caution": "Some of these results are doubtful; see the notes after them.", "structure": {"cell": {"a": 8.691, "b": 8.729, "c": 7.32, "beta": 124.99}, "sites": [["Ag", "4a", 0, 0.1568, 0], ["In", "4a", 0.0345, 0.3861, 0.5001], ["Te", "4a", 0.1433, 0.1172, 0.7469], ["S", "4a", 0.1464, 0.3856, 0.2531]], "relaxed_in": "r²SCAN+rVV10", "starting_structure": "a calculated one from the Open Quantum Materials Database"}, "values": {"host_band_gap_eV": 1.15, "stable_charges": [1, 0, -1, -2], "further_charges_may_be_stable": true, "transition_levels": [{"charges": "+1/0", "above_valence_band_eV": 0.37, "below_conduction_band_eV": 0.78}, {"charges": "0/-1", "above_valence_band_eV": 0.37, "below_conduction_band_eV": 0.78}, {"charges": "-1/-2", "above_valence_band_eV": 0.78, "below_conduction_band_eV": 0.37}], "formation_energy_with_fermi_level_at_valence_band_top_eV": {"+1": 1.91, "0": 2.28, "-1": 2.65, "-2": 3.44, "-3": 4.64}, "formation_energy_with_fermi_level_in_mid_gap_eV": 2.08, "growth_for_these_energies": {"favours_the_defect": "most", "chemical_potentials_from_elements_at_0_K_eV": {"In": -1.18}, "in_equilibrium_with": ["the phases into which the crystal would decompose, in its place", "elemental Te", "solid Ag₂Te from the Materials Project", "solid AgInTe₂ from the Materials Project"]}, "opposite_growth": {"chemical_potentials_from_elements_at_0_K_eV": {"In": -0.81}, "in_equilibrium_with": ["the phases into which the crystal would decompose, in its place", "elemental Ag", "solid Ag₂Te from the Materials Project", "solid AgInTe₂ from the Materials Project"], "adds_to_formation_energy_eV": 0.37}, "unpaired_electrons": {"+1": 0, "0": 1, "-1": 0, "-2": 1}, "capture_of_a_carrier": {"charge_before": 0, "captures": "electron", "zero_phonon_line_eV": 0.78, "relaxation_energy_eV": 0.64, "mean_phonon_energy_meV": 15, "huang_rhys_factor": 43.8, "classical_barrier_to_nonradiative_capture_eV": 0.01, "emission_peak_if_radiative_eV": null, "emission_width_at_300_K_eV": null}}, "ground_state": {"method": "r²SCAN+rVV10", "program": "our DFT code", "energy_above_hull_meV_per_atom": 34, "magnetic_order": "none"}, "repeats": [{"of": "the study of a defect", "report": ["Where the record gives no value, any figure that this repeat has for it isn't a value either.", "With r²SCAN+rVV10, our DFT code recomputed the charge states that are stable or nearly so, on VASP's structures, with its own PAW files and elemental energies. The conditions of growth, the permittivity and HSE06's shift of the band edges weren't recomputed. Our DFT code's orbitals weren't examined, so VASP's runs decide which states count, and which of them move with a band edge. VASP's values are in brackets. Counting from the valence-band top, it has (+1/0) at 0.38 eV (0.37 eV); (0/−1) at 0.39 eV (0.37 eV); (−1/−2) at 0.80 eV (0.78 eV). The defect's formation energy in mid-gap is 2.12 eV (2.08 eV), and its emission peaks at 0.13 eV (0.13 eV). The band is 0.43 eV wide (0.44 eV) at 300 K, but that keeps the phonons' energy from VASP's forces. The light is that of the transition that was picked from VASP's levels, and its relaxation is 0.64 eV (0.64 eV).", "The repeat doesn't remove any doubt that the notes give."], "run_times": {"this_calculation": ["Our DFT code, r²SCAN+rVV10 single point, 7 runs (1 k-point): from 24 s (48 atoms) to 83 s (47 atoms, spin-polarised) on 4 vCPUs (Intel Xeon), summing to 5.6 min.", "pydefect, finite-size charge corrections, 5 runs: 2 s each on 4 vCPUs, summing to 10 s.", "Our DFT code, r²SCAN+rVV10 single point with band energies, 2 runs (8 atoms, 80 k-points): 16 s (bands at 4 k-points) and 20 s (bands at 26 k-points) on 4 vCPUs (Intel Xeon).", "Together these used 26 vCPU-minutes."]}}], "notes_on_the_results": {"notes": ["Aligned by the mean electrostatic potential, HSE06's valence-band top lies 0.32 eV below r²SCAN+rVV10's, and its conduction-band bottom 0.19 eV above r²SCAN+rVV10's, whose gap is 0.64 eV with the supercell's settings. These values leave out spin–orbit coupling, which narrows the ground state's gap by 0.05 eV. Unless it is said below, a deep level stays put while those edges move, so its depth changes by that edge's shift.", "At a charge of −2, with one unpaired electron and 47% of the atoms' spin on two Te, its 2 nearest S (at first 2.50 Å away) move about 0.15 Å inwards, and its 2 nearest Te (at first 2.78 Å away) move about 0.4 Å inwards. At a charge of −1, one Te atom nearby moves 1.1 Å towards the site, and then has 1 In at 2.81 Å, 1 Ag at 2.82 Å and 1 Te at 2.93 Å. At a charge of 0, with one unpaired electron and 74% of the atoms' spin on one Te and one S, one Te atom nearby moves 1.6 Å towards the site, and then has 1 Te at 2.84 Å, 1 In at 2.89 Å and 2 S at 3.08 to 3.34 Å. At a charge of +1, one Te atom nearby moves 2.0 Å towards the site, and then has 1 S at 2.50 Å and 1 Te at 2.86 Å.", "These energies put the crystal 34 meV per atom above its competing phases of other formulas, so it is taken as level with them, which narrows the chemical potentials' range or fixes them.", "At a charge of 0 the defect can capture an electron from the conduction-band bottom, which frees 0.78 eV. The atoms then move, by 13.5 amu^½ Å in mass-weighted distance, and give 0.64 eV to phonons, so the emission peaks at 0.13 eV. Of that relaxation, 0.05 eV is the correction for the cell's size, mostly for the ions' polarisation beyond it. The motion and its forces are only those within the cell. By the forces that set off that motion, the phonons' mean energy is 15 meV, and so the Huang–Rhys factor is 44. That makes the band 0.23 eV wide at half its height in the cold, and 0.44 eV at 300 K. The two states' parabolas cross 0.01 eV up, which is the classical barrier to capture without light. Any error in HSE06's gap passes into these energies. Stiff modes rule the phonons' mean energy, so the Huang–Rhys factor is a lower bound. By these energies so much of what the capture frees goes to phonons that it would hardly give light, so its peak and width are only for information. In our tests in GaN, this method's emission peaks were 0.15 to 0.9 eV too low.", "At a charge of +1 at least one starting structure didn't settle, or rearranged the whole cell, and is left out. At a charge of −1 or above, the vacancy's holes can bond the anions around it in many ways. So further starting structures brought those anions together, or moved one towards the empty site. The most promising new structures, if any, were also relaxed in r²SCAN+rVV10, and count where it finds them clearly lower. A still lower one isn't ruled out.", "With the Fermi level at the conduction-band bottom, Ag on In's site and a distant vacancy of Ag together cost 1.0 eV less, so there this vacancy may turn into such a pair. The closed shell at a charge of −3 didn't come out stable, but may be, since in r²SCAN the size correction and the valence-band top's move to HSE06's come to over two thirds of its level's height.", "The size correction reaches 2.1 eV, so the energy at a charge of −3 is less sure. The charge 0 is stable by only 0.01 eV, which is within this method's error, so it may not be stable at all. Only the nearest neighbours are listed, so longer bonds may be left out."], "on_the_method": {"known_error": "This sort of defect wasn't checked systematically, but donors' levels deeper than 0.1 eV were 0.4 eV from measured ones on average, and anion vacancies' 0.6 eV; formation energies were 0.5 eV off for Schottky and Frenkel pairs, nearly all in halides, and a like calculation of neutral oxygen vacancies was 0.8 eV off."}}, "run_times": {"this_property": ["Our DFT code, r²SCAN single point, 2 runs (8 atoms): 7 s (45 k-points) and 15 s (180 k-points) on 4 vCPUs (AMD EPYC).", "Our DFT code, r²SCAN single point with band energies (8 atoms, 5×5×5 k-mesh, bands at 171 k-points): 21 s on 16 vCPUs (AMD EPYC).", "Our DFT code, r²SCAN single point with band energies (8 atoms, 5×5×5 k-mesh, bands at 5 k-points): 23 s on 4 vCPUs (AMD EPYC).", "Our DFT code, HSE06 single point with band energies (8 atoms, 75 k-points, bands at 1 k-point): 2.2 min on 16 vCPUs (AMD EPYC).", "Our DFT code, HSE06 single point (8 atoms, 75 k-points): 1.8 min on 16 vCPUs (AMD EPYC).", "Our DFT code, r²SCAN single point with band energies (8 atoms, 80 k-points, bands at 4 k-points): 12 s on 4 vCPUs (AMD EPYC).", "Our DFT code, r²SCAN DFPT Γ-point phonons, permittivity and Born charges with their ground state (8 atoms, 180 k-points, further k-points of its own for the field's response): 2.6 min on 16 vCPUs (AMD EPYC).", "pydefect, finite-size charge corrections, 43 runs: 2 s each on 4 vCPUs, summing to 86 s.", "Its runs, timed or not, include those on the perfect crystal, and any on an element, but not those behind its hull of competing phases."]}}